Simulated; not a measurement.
{"material": "amorphous Si₈₁Al₁₂B₇ oxide", "nominal_atomic_percent": {"Al": 4.13, "B": 2.41, "O": 65.58, "Si": 27.88}, "how_its_cells_were_made": "The learned potential PET-MAD-S 1.6 cooled 6 melts of about 99 atoms (starting temperature 4300 to 4500 K) at 120 K/ps, with its pressure corrected to DFT's, to 45% of their starting temperature, and then to 300 K in a few ps. VASP, in r²SCAN+rVV10 without spin, then relaxed each glass's atoms and volume at 0 K. Springs kept the hot anions from pairing. So fast a quench leaves more disorder than a real glass has, and the composition may really crystallise or unmix.", "cell": "Number 1 of 6. One cell's values scatter about the glass's.", "atoms_in_the_cell": {"Al": 4, "B": 2, "O": 65, "Si": 28}, "structure": {"method": "A learned potential's quench, last relaxed in r²SCAN+rVV10 by our DFT code.", "cubic_cell_side_angstrom": 11.455, "positions_angstrom": {"Al": [[8.54, 4.47, 7.26], [7.8, 4.79, 4.3], [5.89, 0.45, 7.4], [0.89, 0.41, 6.19]], "B": [[7.51, 5.38, 11.23], [0.52, 4.46, 10.1]], "O": [[3.06, 8.61, 0.88], [5.72, 1.5, 6.1], [9.8, 0.7, 8.65], [10.49, 2.6, 1.71], [3.9, 10.1, 5.57], [6.24, 10.16, 6.63], [4.31, 2.6, 4.15], [2.14, 1.86, 5.81], [4.18, 9.06, 8.02], [4.77, 0.04, 8.62], [1.41, 3.48, 9.75], [0.26, 4.12, 5.63], [4.25, 6.97, 10.74], [6.61, 6.0, 4.58], [0.49, 4.71, 2.3], [2.75, 9.2, 3.39], [10.33, 7.69, 9.24], [1.53, 2.7, 0.79], [4.74, 3.95, 6.26], [7.25, 10.17, 2.22], [10.51, 0.04, 0.94], [5.19, 2.98, 8.66], [1.33, 10.51, 5.24], [7.94, 7.65, 2.38], [8.42, 6.23, 0.31], [5.99, 2.06, 10.97], [10.14, 8.97, 0.22], [5.17, 7.74, 6.02], [7.68, 8.18, 5.61], [3.06, 0.35, 3.76], [2.51, 10.39, 9.57], [11.18, 1.5, 5.43], [8.86, 0.81, 2.82], [9.35, 5.31, 8.53], [3.42, 1.95, 10.49], [11.06, 6.38, 6.93], [9.18, 5.02, 5.61], [8.61, 5.12, 2.81], [8.05, 10.65, 4.67], [6.59, 5.85, 10.34], [0.96, 0.17, 7.84], [1.59, 2.69, 3.69], [6.87, 3.35, 4.6], [1.47, 7.15, 2.43], [0.77, 9.61, 1.7], [5.71, 8.28, 1.07], [11.22, 6.29, 4.3], [11.42, 10.03, 9.67], [4.51, 4.31, 10.83], [8.42, 1.57, 0.41], [4.67, 5.54, 8.52], [8.81, 9.83, 9.62], [8.18, 2.71, 9.6], [8.93, 2.77, 7.13], [6.88, 4.69, 7.43], [7.52, 0.54, 8.18], [0.4, 5.55, 9.3], [4.75, 9.58, 10.52], [5.89, 8.45, 3.68], [7.51, 4.08, 0.22], [8.89, 10.07, 7.04], [1.01, 0.91, 10.37], [9.79, 9.81, 2.77], [11.23, 4.35, 11.26], [10.39, 6.83, 1.89]], "Si": [[4.05, 10.19, 9.2], [10.68, 9.94, 1.41], [10.8, 5.48, 5.61], [8.83, 6.4, 1.87], [4.78, 9.2, 6.55], [4.43, 8.37, 0.08], [2.9, 1.87, 4.27], [0.74, 2.69, 5.1], [8.82, 10.88, 8.42], [1.85, 2.24, 10.72], [4.75, 2.82, 10.23], [6.34, 7.49, 4.92], [5.36, 4.33, 7.69], [8.68, 1.85, 8.36], [5.49, 2.87, 5.26], [7.51, 2.6, 11.07], [10.62, 6.25, 8.52], [10.21, 9.06, 10.07], [2.0, 8.63, 2.09], [7.75, 9.74, 5.94], [8.48, 10.72, 3.12], [0.17, 6.23, 2.73], [9.61, 1.28, 1.46], [0.22, 3.58, 1.19], [6.68, 8.64, 2.28], [4.99, 5.7, 10.11], [1.1, 11.12, 9.33], [2.72, 10.37, 4.48]]}}, "density": {"method": "The volume that VASP's r²SCAN+rVV10 gave after the learned potential's quench.", "known_error": "It was 4% from the measured density (root mean square) in 45 oxide glasses and dense films.", "g_per_cm3": 2.16}, "thermal_conductivity": {"method": "Calculated by the harmonic theory of Allen and Feldman, in r²SCAN+rVV10 without spin, by our plane-wave PAW DFT code. That relaxed the cell's atoms again at its volume, to 0.003 eV/Å, and found its force constants by perturbation theory, at 500 eV and Γ. They were interpolated to 4×4×4 wavevectors, with the long-ranged forces of the Born charges. A mode's diffusivity sums its couplings to the others by the heat flux, and we gave that sum's delta function a Gaussian's standard deviation of 1.5 meV, which is four spacings of the lower half of the modes. The modes have Bose–Einstein statistics, and the structure is frozen at every temperature. Anharmonicity, the long free paths of sound waves, any electrons' heat and a film's interfaces are left out.", "known_error": "It usually reads low, and it failed its check on films. For about 55 bulk oxide glasses at room temperature, it gave a median 0.8 of the measured value, and 0.65 to 1.1 for eight in ten. About a quarter of those were measured as diffusivities, which we multiplied by our own heat capacities. For 19 oxide and nitride films the median was 0.8 too, but that range was 0.5 to 1.6, and it predicted the changes between one laboratory's films no better than assuming none. In–Zn and In–Ga–Zn oxides read 0.45 to 0.75, and no oxide of Hf or Zr could be checked. Other temperatures are nearly unchecked, and the cold values can be much lower still, as Si₃N₄'s was at 100 K.", "at_300_k_w_per_m_k": 0.833, "along_x_y_and_z_at_300_k_w_per_m_k": [0.78, 0.91, 0.807], "by_temperature_w_per_m_k": {"100 K": 0.416, "150 K": 0.576, "200 K": 0.688, "250 K": 0.77, "300 K": 0.833, "400 K": 0.918, "500 K": 0.972, "600 K": 1.01}}, "dielectric_response": {"method": "Perturbation theory in r²SCAN+rVV10 by our DFT code, on a shifted 2×2×2 mesh, with the ions' part from the harmonic modes at Γ. One soft mode can dominate that part in a cell.", "known_error": "These weren't themselves checked against measurements. In 356 oxide cells both constants were a median 2% above those of a method in VASP, whose static constant erred by about 25% against measured oxides. That one was 1.6 to 1.8 times too high for five of nine films with much La or Zr, and only 0.4 to 0.6 of the four highest measured constants, those of Nb₂O₅, SrTa₂O₆, LaLuO₃ and a bismuth borate.", "electronic_dielectric_constant": 2.12, "static_dielectric_constant": 3.78, "mean_born_charges_e": {"Al": 2.58, "B": 2.14, "O": -1.58, "Si": 3.14}}, "run_times": ["r²SCAN+rVV10 relaxation, perturbation theory with a field and Allen–Feldman sums in our DFT code (99 atoms): 407 s on 16 vCPUs (AMD EPYC)."]}